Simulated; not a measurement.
{"material": "amorphous SiO₂/largely crystalline HfO₂ with an oxide layer of 50% Mo and 50% Zr", "family": "dipole layers between amorphous silica and largely crystalline hafnia", "design": {"dopant": "Zr", "codopant": "Mo", "share": 50}, "added_cations_1e14_per_cm2": {"Mo": 3.63, "Zr": 3.63}, "method": "Learned potentials made this structure. NEP89 quenched the two films, and PET-MAD relaxed them, and then, with every mass set to 25 u, melted the middle of the stack at 5000 K, held it at 3200 K for 4.5 ps, cooled it to 1400 K in 9 ps and then to 100 K, and relaxed it. r²SCAN at 500 eV (PAW, Γ point, dipole correction) then relaxed it for up to 12 steps, towards 0.12 eV/Å. Atoms tagged 0 stayed where the potentials put them, and those tagged 2 moved as one body. The undoped stacks' and crystalline oxides' values were calculated beforehand in the DFT code, with the same PAW files. A threshold shift is the vacuum step of a blank, which is the same stack with a layer of HfO₂, less this stack's.", "check_against_measurements": "This method missed its check: for six elements, differences between mean shifts were 0.32 V off, where 0.25 was allowed and predicting no change gives 0.44. That supports a large change's direction, and not its size. The other quantities are unchecked. No measured shift was compared for Mo. No measured shift was compared for Zr.", "limits": "There is no silicon channel, gate metal or fixed charge, and the layer was put at the interface by hand. The potentials have no explicit long-range electrostatics. PET-MAD's energies favour large dipoles more than r²SCAN's do, so it probably exaggerates differences between layers. The slab's free faces can set its gap. The melt's height is fixed by an assumed volume for each oxide, which the added thickness mostly repeats.", "note": "This is one small glass. Its step scatters from glass to glass by 0.6 to 1.2 V, depending on the layer, so only the mean of many is a prediction. A state's shares are as the DFT code divides it among the atoms, and another division would give other shares.", "zero_of_the_shifts": "The blank only adds HfO₂ to HfO₂, which should shift nothing, yet its vacuum step lies 0.26 ± 0.05 V from that of the stack with no layer, for an unknown cause. So the zero of these shifts is unsure by about that much, and those from the blank were mostly more negative than the measured ones. This layer's mean shift is negative from the blank and positive from the stack with no layer, so the calculation doesn't show which way it moves a threshold.", "threshold_shift_of_all_cells_V": {"mean": -0.153, "standard_error": 0.071, "cells": 123, "mean_from_the_stack_with_no_layer": 0.115}, "r2SCAN": {"vacuum_step_hafnia_less_silica_eV": -1.157, "slab_gap_eV": 2.462, "highest_filled_state_shares": {"Si": 0.0, "O": 0.95, "Hf": 0.05, "Zr": 0.0, "Mo": 0.0}, "lowest_empty_state_shares": {"Si": 0.01, "O": 0.37, "Hf": 0.01, "Zr": 0.02, "Mo": 0.58}, "threshold_shift_V": -0.756, "largest_force_left_eV_per_angstrom": 0.069, "dopants": {"Mo": {"effective_coordination_number": 3.85, "oxygen_bond_angstrom": 1.778, "share_of_its_oxygens_on_Si": 0.25, "share_of_its_oxygens_on_Hf": 0.19}, "Zr": {"effective_coordination_number": 4.8, "oxygen_bond_angstrom": 2.054, "share_of_its_oxygens_on_Si": 0.37, "share_of_its_oxygens_on_Hf": 0.37}}, "Si_O_Si_bridges": 41, "oxygens_on_one_Si": 14, "O_O_bonds": 0}, "structure_from_the_learned_potentials": {"cell_angstrom": [10.5, 10.5, 30.0], "elements": "Si Si O O O O Si Si O Si Si Si O O Si O O O O O Si Si Si O Si Si O O Si Si O Si O O O O O Si Si O O O O O O O O O O O Si O Si O O O Si O O O Si O O O O O O O O Si Si O O O O O O O O Hf Hf O Hf Hf O O Hf O O Hf Hf O O O Hf O O O O O O O Hf O O Hf Hf Hf Hf O O Hf Hf O O O Hf Hf O O O O O O Hf O O Hf Hf O O O O Hf O O Hf O O O Hf O Hf O O O Zr O O O Zr O Mo Mo O Zr O O Mo O O O Zr O O O O O O O Mo O", "tags": "0101000101110111110101010110000011101111000110111011010110100001100110101222221122222221122112121212111111122221122122211121221212122111112211111111111111111111111111111111", "positions_angstrom": [[0.085, 1.847, 6.306], [1.057, 8.142, 9.334], [5.733, 1.923, 8.968], [1.42, 3.419, 11.53], [9.48, 2.924, 5.674], [9.494, 8.159, 6.246], [8.336, 3.964, 6.301], [1.604, 8.776, 12.261], [6.788, 7.422, 6.016], [3.012, 3.536, 11.31], [6.79, 1.212, 9.978], [4.91, 1.17, 12.24], [6.843, 3.628, 5.727], [10.459, 0.671, 14.891], [5.468, 9.155, 10.695], [3.423, 4.945, 12.037], [6.02, 8.066, 11.76], [0.08, 8.592, 12.77], [8.656, 5.58, 6.197], [8.254, 7.579, 12.926], [0.212, 9.227, 6.597], [10.294, 3.397, 11.524], [4.4, 2.756, 8.573], [9.761, 2.083, 12.288], [8.275, 7.118, 6.678], [8.795, 7.373, 9.765], [1.504, 8.975, 10.65], [4.267, 8.167, 5.234], [3.259, 9.254, 5.984], [3.869, 7.798, 8.353], [1.657, 8.867, 5.873], [5.261, 3.991, 5.988], [9.472, 6.048, 14.787], [7.808, 6.407, 10.622], [1.172, 4.766, 16.454], [4.216, 2.88, 5.363], [4.564, 10.238, 11.51], [4.584, 5.639, 15.762], [7.093, 6.891, 12.013], [3.566, 3.453, 9.785], [1.594, 2.156, 5.756], [10.28, 0.24, 6.11], [2.362, 7.375, 8.781], [4.717, 8.182, 9.656], [2.209, 10.038, 13.052], [8.092, 7.309, 8.298], [8.287, 1.633, 9.51], [3.662, 2.217, 12.003], [6.306, 1.668, 11.514], [3.715, 9.208, 7.555], [7.766, 0.311, 17.428], [8.873, 8.754, 10.673], [5.203, 6.975, 5.913], [1.371, 5.377, 13.647], [8.313, 3.641, 7.882], [8.431, 10.202, 12.935], [9.053, 8.86, 12.313], [0.012, 2.103, 7.907], [10.386, 7.022, 9.598], [4.516, 6.73, 7.353], [3.172, 1.799, 6.034], [5.078, 5.465, 5.288], [3.427, 1.845, 7.644], [9.517, 4.618, 12.278], [9.942, 3.586, 9.966], [3.462, 0.288, 5.477], [4.916, 3.97, 7.6], [4.754, 1.066, 13.858], [6.568, 10.091, 9.922], [9.313, 2.744, 8.775], [2.812, 5.986, 13.138], [0.502, 9.185, 8.215], [10.251, 1.955, 17.468], [4.435, 4.191, 22.953], [1.958, 2.435, 24.711], [4.767, 5.94, 24.765], [10.017, 2.433, 24.765], [1.959, 5.938, 24.711], [5.856, 6.688, 15.791], [9.564, 5.952, 19.549], [3.324, 9.437, 23.238], [7.207, 9.439, 24.709], [5.912, 7.686, 24.339], [0.661, 4.182, 24.34], [4.435, 0.688, 22.954], [1.907, 7.688, 22.752], [0.66, 7.684, 24.339], [7.66, 1.19, 16.04], [5.829, 9.607, 20.445], [0.663, 0.683, 24.34], [8.575, 9.436, 23.238], [7.444, 3.951, 16.73], [3.015, 7.628, 19.138], [9.687, 0.685, 22.953], [4.272, 5.885, 19.234], [7.158, 7.684, 22.752], [2.977, 4.098, 19.125], [1.958, 9.436, 24.711], [3.132, 9.376, 21.02], [7.209, 5.939, 24.712], [3.507, 0.675, 19.11], [0.872, 10.424, 18.833], [6.866, 4.228, 20.619], [3.057, 2.41, 21.06], [0.261, 4.325, 19.112], [1.712, 7.614, 20.692], [1.643, 4.138, 20.628], [3.324, 5.94, 23.238], [5.91, 0.686, 24.34], [4.766, 9.436, 24.764], [7.205, 2.436, 24.71], [0.495, 0.239, 16.801], [9.758, 9.236, 19.54], [10.018, 5.934, 24.762], [1.907, 4.187, 22.755], [3.948, 5.694, 17.2], [8.574, 2.434, 23.239], [8.575, 5.934, 23.237], [4.764, 2.44, 24.766], [9.397, 6.278, 17.438], [8.27, 4.276, 19.2], [6.455, 9.855, 17.538], [9.685, 4.182, 22.954], [5.36, 2.172, 17.25], [3.325, 2.439, 23.238], [7.157, 0.686, 22.753], [8.357, 9.623, 21.047], [5.91, 4.188, 24.341], [9.584, 2.688, 19.175], [7.155, 4.188, 22.755], [0.266, 8.479, 16.127], [1.907, 0.689, 22.753], [9.686, 7.685, 22.95], [7.036, 0.76, 20.717], [8.244, 5.93, 21.138], [0.518, 5.905, 21.015], [4.28, 2.584, 19.275], [3.048, 5.874, 21.034], [4.436, 7.688, 22.951], [10.017, 9.434, 24.764], [1.859, 0.564, 20.556], [8.321, 7.714, 19.308], [6.827, 7.683, 20.584], [8.335, 2.411, 21.075], [3.698, 6.082, 14.476], [0.32, 7.614, 19.19], [8.266, 4.732, 13.743], [2.508, 7.44, 12.526], [5.741, 5.961, 20.838], [9.761, 3.405, 14.78], [4.265, 9.208, 19.121], [5.518, 4.226, 19.067], [0.898, 4.141, 14.927], [5.818, 8.52, 16.219], [7.329, 2.905, 14.176], [8.912, 1.339, 13.952], [7.899, 8.212, 15.973], [6.678, 5.592, 12.866], [6.396, 2.888, 15.979], [5.698, 9.257, 14.731], [9.122, 9.923, 17.579], [7.842, 1.191, 18.824], [2.762, 0.896, 14.346], [0.582, 9.411, 21.068], [2.072, 2.831, 14.614], [5.744, 2.305, 20.65], [2.394, 0.362, 16.138], [5.148, 4.129, 15.357], [0.569, 2.221, 20.492], [5.558, 7.549, 18.929], [9.427, 7.337, 16.068], [4.234, 8.8, 16.935]]}, "structure_after_r2SCAN": {"cell_angstrom": [10.5, 10.5, 30.0], "elements": "Si Si O O O O Si Si O Si Si Si O O Si O O O O O Si Si Si O Si Si O O Si Si O Si O O O O O Si Si O O O O O O O O O O O Si O Si O O O Si O O O Si O O O O O O O O Si Si O O O O O O O O Hf Hf O Hf Hf O O Hf O O Hf Hf O O O Hf O O O O O O O Hf O O Hf Hf Hf Hf O O Hf Hf O O O Hf Hf O O O O O O Hf O O Hf Hf O O O O Hf O O Hf O O O Hf O Hf O O O Zr O O O Zr O Mo Mo O Zr O O Mo O O O Zr O O O O O O O Mo O", "tags": "0101000101110111110101010110000011101111000110111011010110100001100110101222221122222221122112121212111111122221122122211121221212122111112211111111111111111111111111111111", "positions_angstrom": [[0.085, 1.847, 6.306], [1.063, 8.131, 9.318], [5.733, 1.923, 8.968], [1.551, 3.448, 11.518], [9.48, 2.924, 5.674], [9.494, 8.159, 6.246], [8.336, 3.964, 6.301], [1.775, 8.603, 12.235], [6.788, 7.422, 6.016], [3.144, 3.457, 11.322], [6.813, 1.171, 9.928], [5.012, 1.067, 12.207], [6.843, 3.628, 5.727], [11.06, 0.628, 14.773], [5.581, 9.062, 10.66], [3.682, 4.803, 12.063], [6.176, 7.937, 11.672], [0.272, 8.276, 12.768], [8.656, 5.58, 6.197], [8.369, 7.45, 12.935], [0.212, 9.227, 6.597], [10.438, 3.348, 11.493], [4.4, 2.756, 8.573], [10.008, 1.985, 12.234], [8.275, 7.118, 6.678], [8.856, 7.309, 9.739], [1.541, 8.905, 10.654], [4.267, 8.167, 5.234], [3.259, 9.254, 5.984], [3.869, 7.798, 8.353], [1.657, 8.867, 5.873], [5.261, 3.991, 5.988], [9.819, 5.916, 14.713], [7.954, 6.281, 10.601], [1.502, 4.704, 16.443], [4.216, 2.88, 5.363], [4.695, 10.117, 11.515], [5.037, 5.485, 15.617], [7.234, 6.756, 11.987], [3.604, 3.451, 9.781], [1.594, 2.156, 5.756], [10.28, 0.24, 6.11], [2.362, 7.375, 8.781], [4.751, 8.136, 9.643], [2.378, 9.86, 13.014], [8.092, 7.309, 8.298], [8.303, 1.616, 9.474], [3.725, 2.068, 11.93], [6.382, 1.591, 11.476], [3.715, 9.208, 7.555], [8.259, 0.093, 17.328], [8.976, 8.652, 10.711], [5.203, 6.975, 5.913], [1.669, 5.327, 13.664], [8.313, 3.641, 7.882], [8.818, 10.06, 13.034], [9.257, 8.681, 12.341], [0.012, 2.103, 7.907], [10.431, 6.966, 9.518], [4.516, 6.73, 7.353], [3.172, 1.799, 6.034], [5.078, 5.465, 5.288], [3.427, 1.845, 7.644], [9.673, 4.542, 12.293], [9.994, 3.552, 9.964], [3.462, 0.288, 5.477], [4.916, 3.97, 7.6], [4.889, 0.986, 13.816], [6.634, 10.037, 9.855], [9.313, 2.744, 8.775], [3.106, 5.897, 13.12], [0.502, 9.185, 8.215], [10.747, 1.748, 17.347], [5.088, 3.908, 22.841], [2.611, 2.153, 24.598], [5.42, 5.658, 24.652], [10.67, 2.151, 24.653], [2.611, 5.655, 24.599], [6.338, 6.499, 15.56], [10.186, 5.686, 19.439], [3.977, 9.155, 23.125], [7.86, 9.156, 24.597], [6.565, 7.404, 24.227], [1.314, 3.9, 24.228], [5.088, 0.406, 22.842], [2.56, 7.406, 22.64], [1.313, 7.401, 24.227], [8.159, 1.012, 15.964], [6.463, 9.333, 20.341], [1.316, 0.401, 24.228], [9.228, 9.154, 23.125], [7.8, 3.825, 16.55], [3.634, 7.368, 19.031], [10.34, 0.402, 22.84], [4.892, 5.62, 19.127], [7.81, 7.401, 22.64], [3.578, 3.817, 19.004], [2.611, 9.153, 24.598], [3.774, 9.106, 20.909], [7.862, 5.656, 24.6], [4.104, 0.398, 19.006], [1.406, 10.23, 18.724], [7.487, 3.947, 20.508], [3.686, 2.137, 20.952], [0.857, 4.042, 19.03], [2.34, 7.34, 20.578], [2.265, 3.861, 20.521], [3.976, 5.657, 23.126], [6.563, 0.404, 24.228], [5.419, 9.154, 24.652], [7.858, 2.153, 24.597], [0.969, 0.031, 16.727], [10.371, 8.972, 19.446], [10.671, 5.652, 24.65], [2.56, 3.904, 22.642], [4.515, 5.489, 17.101], [9.227, 2.151, 23.126], [9.227, 5.652, 23.125], [5.417, 2.158, 24.654], [9.869, 6.165, 17.348], [8.868, 4.007, 19.065], [6.931, 9.652, 17.412], [10.338, 3.9, 22.842], [5.827, 1.941, 17.14], [3.977, 2.156, 23.125], [7.81, 0.403, 22.641], [9.003, 9.384, 20.945], [6.562, 3.905, 24.229], [10.174, 2.421, 19.107], [7.808, 3.906, 22.642], [0.749, 8.308, 15.957], [2.56, 0.406, 22.64], [10.338, 7.403, 22.838], [7.635, 0.485, 20.624], [8.884, 5.634, 21.026], [1.15, 5.641, 20.898], [4.885, 2.316, 19.169], [3.686, 5.597, 20.92], [5.089, 7.406, 22.839], [10.67, 9.152, 24.652], [2.488, 0.301, 20.448], [8.934, 7.459, 19.252], [7.436, 7.404, 20.495], [8.966, 2.133, 20.96], [4.051, 5.987, 14.424], [0.936, 7.356, 19.078], [8.462, 4.642, 13.77], [2.77, 7.316, 12.438], [6.375, 5.679, 20.735], [10.076, 3.303, 14.755], [4.892, 8.943, 19.014], [6.121, 3.953, 18.973], [1.206, 4.069, 14.922], [6.305, 8.343, 16.029], [7.69, 2.702, 14.075], [9.358, 1.226, 13.957], [8.343, 8.093, 15.842], [6.87, 5.435, 12.834], [6.776, 2.705, 15.836], [6.108, 9.137, 14.577], [9.618, 9.685, 17.483], [8.364, 0.963, 18.719], [2.877, 0.773, 14.29], [1.224, 9.138, 20.944], [2.408, 2.797, 14.628], [6.358, 2.03, 20.549], [2.851, 0.167, 16.087], [5.545, 3.951, 15.2], [1.206, 1.954, 20.392], [6.172, 7.279, 18.837], [9.874, 7.208, 15.973], [4.758, 8.536, 16.83]]}, "run_times": ["melt and quench of 2 cells with the learned potential PET-MAD, 64 runs (172 atoms): 2,144 to 6,633 s each on 4 vCPUs (AMD EPYC, Intel Xeon).", "r²SCAN relaxation, 127 runs (172 atoms): 118 to 975 s each on 16 vCPUs (AMD EPYC, Intel Xeon).", "HSE06 single point, 4 runs (172 atoms): 532 to 841 s each on 16 vCPUs (AMD EPYC)."]}